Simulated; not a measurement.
{"formula": "TlSnBr2F", "space_group": "P2_1/m", "property": "orbital make-up of the electronic states", "method": {"name": "r²SCAN+rVV10, with Löwdin's projections of the states", "program": "our DFT code", "known_error": "In our tests on 61 crystals, our DFT code and VASP agreed within 0.05 eV on a centre and 1 point on a share nine times in ten, but another choice of orbitals often changes a share by 10 to 60% of itself, and typically moves a centre by 0.1 eV, or by 0.3 for an early metal's d and 0.7 for a metal's p."}, "notes": ["Our DFT code projects the states on free atoms' orbitals, made orthogonal by Löwdin's method, and our own script averages over energy, so counts and shares are approximate.", "A shell's centre is the mean energy of the middle 80% of its filled states, over all its element's atoms, and its marks are the means around their 10% and 90% points. Its count includes its share of the bonds, so a formally empty shell has one too.", "What a shell has below the lowest energy that is counted, as in the 2s bands of N, O and F, is left out, so its count can be short.", "Energies are from the valence-band top, and states are counted down to −12 eV, or −17 for Tl 6s and Sn 5s. A shell may have gaps between its marks, so its centre is a mean and needn't be a level. Weight in a distant band can pull a mark far out, and the centre too.", "The shares of the highest filled and the lowest empty state are means over any states that are degenerate with them. Those within 0.3 eV can differ, since a flatter band nearby can outweigh that state.", "The rest of the states lies in shells that aren't named, such as most elements' outer s, or in no orbital, as between the atoms.", "These states are calculated without spin–orbit coupling, which would split Br 4p, Sn 5p and Tl 6p.", "The remaining notes are on the crystal's structure and ground state.", "Without spin–orbit coupling, the gap in r²SCAN+rVV10 of a halide of Tl or Pb is typically about 10% too narrow.", "With spin–orbit coupling a gap in r²SCAN+rVV10 is usually too narrow, so it needn't be nearer the real one than the gap without."], "values": {"filled_shells": {"Tl 6s": {"electrons_per_atom": 1.9, "centre_eV": -3.41, "lower_mark_eV": -5.3, "upper_mark_eV": -0.9}, "Tl 6p": {"electrons_per_atom": 0.5, "centre_eV": -3.05, "lower_mark_eV": -4.6, "upper_mark_eV": -1.1}, "Sn 5s": {"electrons_per_atom": 1.8, "centre_eV": -4.54, "lower_mark_eV": -7.0, "upper_mark_eV": -0.2}, "Sn 5p": {"electrons_per_atom": 1.2, "centre_eV": -3.15, "lower_mark_eV": -4.8, "upper_mark_eV": -0.9}, "Br 4p": {"electrons_per_atom": 5.3, "centre_eV": -2.05, "lower_mark_eV": -4.0, "upper_mark_eV": -0.6}, "F 2p": {"electrons_per_atom": 5.6, "centre_eV": -4.3, "lower_mark_eV": -6.3, "upper_mark_eV": -2.7}}, "shares_within_0.3_eV_of_the_valence_band_top_percent": {"Br 4p": 60, "Sn 5s": 25, "Sn 5p": 6, "Tl 6s": 4, "F 2p": 2, "Tl 6p": 2, "the rest": 1}, "shares_within_0.3_eV_of_the_conduction_band_bottom_percent": {"Sn 5p": 41, "Tl 6p": 35, "Br 4p": 7, "F 2p": 2, "Sn 5s": 2, "Tl 6s": 1, "the rest": 13}, "shares_of_the_highest_filled_state_percent": {"Br 4p": 52, "Sn 5s": 30, "Tl 6s": 9, "Sn 5p": 3, "F 2p": 2, "Tl 6p": 1, "the rest": 1}, "shares_of_the_lowest_empty_state_percent": {"Tl 6p": 38, "Sn 5p": 37, "Br 4p": 6, "F 2p": 3, "Sn 5s": 2, "the rest": 14}}, "structure": {"cell": {"a": 8.053, "b": 4.293, "c": 8.325, "beta": 108.12}, "sites": [["Tl", "2e", 0.1653, 0.25, 0.3698], ["Sn", "2e", 0.6403, 0.25, 0.1667], ["Br", "2e", 0.1343, 0.25, 0.8892], ["Br", "2e", 0.5376, 0.25, 0.6971], ["F", "2e", 0.8155, 0.25, 0.4059]], "relaxed_in": "r²SCAN+rVV10", "starting_structure": "a calculated one from the Alexandria database"}, "ground_state": {"method": "r²SCAN+rVV10", "program": "our DFT code", "energy_above_hull_meV_per_atom": 24, "magnetic_order": "none"}, "run_times": {"this_property": ["Our DFT code, r²SCAN+rVV10 single point with density of states (10 atoms, 96 k-points, 728-point k-mesh for the density of states): 36 s on 16 vCPUs (Intel Xeon)."]}}